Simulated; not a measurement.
{"formula": "MoTe2", "space_group": "P6_3/mmc", "property": "a dopant's or impurity's charge states, levels and formation energy", "of": {"defect": "As on Mo's site"}, "series": ["Guests on Mo's site in MoTe2 (P6_3/mmc)", "As on Mo's site in different crystals"], "results": {"r²SCAN+rVV10": {"method": {"name": "r²SCAN+rVV10 supercell at one k-point, searched from several starting structures in PBEsol, corrected for its size, and set against HSE06's band edges, with the energies of the states that are stable or nearly so from a larger supercell of 114 atoms at four k-points", "program": "VASP 6.6.1 for the supercells and the alignment of the band edges, and our DFT code for the host's permittivities, gap in HSE06 and competing phases, with our own scripts for the search, the relaxations and the size correction", "known_error": "As it's run here, 16 levels of single donors were 0.12 eV from measured ones on average, or 39% of their mean depth. It gave no value for 4 more, which may be the harder ones. The tests of the method as it's run here weren't blind: the calculation, and our rules for which values count, were refined after results on those cases had been seen, though nothing was fitted to them. With earlier builds and no larger supercell, a blind test missed our pass mark on 20 donors, whose depths were 0.15 eV from measured ones on average (75% of the mean depth). Formation energies were checked only for 8 interstitial 3d metals in Si, and were 0.43 eV (16%) from measured ones on average, and mostly too low.", "formation_energies": "They are VASP's, all lowered by 0.01 eV, which is our DFT code's difference from it on single points at a charge of 0, each with its own elements. That is because VASP's PAW files here are lighter."}, "values": {"host_band_gap_in_HSE06_eV": 1.19, "stable_charges": [1, 0, -1, -2], "transition_levels": [{"charges": "+1/0", "above_valence_band_eV": 0.31, "below_conduction_band_eV": 0.88}, {"charges": "0/-1", "above_valence_band_eV": 0.65, "below_conduction_band_eV": 0.54}, {"charges": "-1/-2", "above_valence_band_eV": 1.05, "below_conduction_band_eV": 0.14}], "formation_energy_with_fermi_level_at_valence_band_top_eV": {"+1": 1.92, "0": 2.23, "-1": 2.88, "-2": 3.92, "-3": 5.31}, "formation_energy_with_fermi_level_in_mid_gap_eV": 2.23, "growth_for_these_energies": {"favours_the_defect": "most", "chemical_potentials_from_elements_at_0_K_eV": {"As": -0.01, "Mo": -0.92}, "in_equilibrium_with": ["elemental Te", "solid As₂Te₃ from the Materials Project"]}, "unpaired_electrons": {"+1": 2, "0": 1, "-1": 0, "-2": 1}, "capture_of_a_carrier": {"check_of_the_relaxation_energy": {"method": "r²SCAN+rVV10 in VASP, on its own structures, corrected for each cell's size", "in_the_first_supercell_at_one_k_point_eV": 0.05, "in_114_atoms_with_four_k_points_eV": 0.08}, "charge_before": -1, "captures": "hole", "zero_phonon_line_eV": 0.65, "relaxation_energy_eV": 0.05, "mean_phonon_energy_meV": null, "huang_rhys_factor": null, "classical_barrier_to_nonradiative_capture_eV": null, "emission_peak_if_radiative_eV": 0.6, "emission_width_at_300_K_eV": 0.12}}, "bader_charges": {"method": "Bader's partition of r²SCAN+rVV10's density in our DFT code, on VASP's structures and spins, in units of e. They are usually much smaller than formal charges.", "by_the_cell's_charge": {"+1": {"guest": -0.09, "atom_that_it_replaces": 0.68, "nearest_neighbours": [{"element": "Mo", "count": 2, "mean_charge": 0.72, "in_the_perfect_crystal": 0.68}, {"element": "Te", "count": 5, "mean_charge": -0.19, "in_the_perfect_crystal": -0.34}]}, "0": {"guest": -0.08, "atom_that_it_replaces": 0.68, "nearest_neighbours": [{"element": "Mo", "count": 2, "mean_charge": 0.71, "in_the_perfect_crystal": 0.68}, {"element": "Te", "count": 5, "mean_charge": -0.23, "in_the_perfect_crystal": -0.34}]}, "−1": {"guest": -0.07, "atom_that_it_replaces": 0.68, "nearest_neighbours": [{"element": "Mo", "count": 2, "mean_charge": 0.69, "in_the_perfect_crystal": 0.68}, {"element": "Te", "count": 5, "mean_charge": -0.26, "in_the_perfect_crystal": -0.34}]}, "−2": {"guest": -0.03, "atom_that_it_replaces": 0.68, "nearest_neighbours": [{"element": "Mo", "count": 2, "mean_charge": 0.68, "in_the_perfect_crystal": 0.68}, {"element": "Te", "count": 5, "mean_charge": -0.33, "in_the_perfect_crystal": -0.34}]}}}, "second_code": {"method": "Our DFT code repeated the stable states in r²SCAN+rVV10 as single points on VASP's structures and spins, with its own PAW files and its own energies of the elements. It then searched each for a lower electronic state, with the spin free and the atoms held. The structures, the band edges, any change in a larger supercell and any hydrogen-like estimate are taken from the first calculation, so those aren't checked.", "levels_above_valence_band": {"(+1/0)": {"VASP_eV": 0.31, "dft_eV": 0.32, "difference_as_percent_of_the_gap": 0.8}, "(0/−1)": {"VASP_eV": 0.65, "dft_eV": 0.66, "difference_as_percent_of_the_gap": 0.9}, "(−1/−2)": {"VASP_eV": 1.05, "dft_eV": 1.04, "difference_as_percent_of_the_gap": -0.2}}, "formation_energy_from_the_elements_in_mid_gap": {"VASP_eV": 3.14, "dft_eV": 3.13, "difference_as_percent": -0.2}, "search_by_charge": {"+1": "It found no state more than 0.05 eV lower.", "0": "It found no state more than 0.05 eV lower.", "−1": "It found no state more than 0.05 eV lower.", "−2": "It found no state more than 0.05 eV lower."}}, "g0w0": {"method": "Our DFT code ran G₀W₀ from r²SCAN, without spin–orbit coupling, on the host's own cell, with a k-mesh of 5×5×2, and on the defect's closed shells, with the supercell's 54 sites and one k-point. A closed shell's quasiparticle gives the level with the atoms held, and our own code corrects that for the cell's size, taking its charge as a point. It also adds the change that treating the layers as dielectric slabs makes to r²SCAN+rVV10's level in that cell. VASP's energy of the relaxation that follows is added where an electron leaves, and subtracted where one arrives. A level that takes several electrons at once is the mean of its steps. These levels weren't converged in the cell's size or checked against measurements, and a d or f level can depend strongly on the functional from which G₀W₀ starts.", "host's_gap_eV": 1.09, "levels": {"(0/−1)": {"r²SCAN+rVV10's_level_as_percent_of_HSE06's_gap": 54, "G₀W₀'s_level_above_its_valence_band_eV": 0.54, "as_percent_of_its_gap": 49, "steps": [{"from_charge": -1, "to_charge": 0, "G₀W₀'s_level_with_the_atoms_held_eV": 0.54, "r²SCAN+rVV10's_relaxation_energy_eV": 0.05, "change_in_a_larger_supercell_eV": -0.05}]}, "(−1/−2)": {"r²SCAN+rVV10's_level_as_percent_of_HSE06's_gap": 88, "G₀W₀'s_level_above_its_valence_band_eV": 1.01, "as_percent_of_its_gap": 93, "steps": [{"from_charge": -1, "to_charge": -2, "G₀W₀'s_level_with_the_atoms_held_eV": 1.24, "r²SCAN+rVV10's_relaxation_energy_eV": 0.1, "change_in_a_larger_supercell_eV": -0.14}]}}}}, "HSE06": {"method": {"name": "HSE06 supercell at one k-point, with the atoms relaxed from where r²SCAN+rVV10 left them after a search in PBEsol, and corrected for its size, with r²SCAN+rVV10's changes of energy in a larger supercell of 114 atoms at four k-points", "program": "Our DFT code, after the semilocal runs in VASP 6.6.1, with our own scripts for the search, the relaxations and the size correction", "known_error": "As it's run here, 19 levels of single donors were 0.10 eV from measured ones on average, or 32% of their mean depth. It gave no value for 1 more, which may be the harder ones. The tests of the method as it's run here weren't blind: the calculation, and our rules for which values count, were refined after results on those cases had been seen, though nothing was fitted to them. With an earlier build of VASP, no larger supercell and the atoms held, a blind test missed our pass mark on 20 donors, whose depths were 0.13 eV from measured ones on average (59% of the mean depth)."}, "values": {"host_band_gap_eV": 1.21, "stable_charges": [1, 0, -1, -2], "transition_levels": [{"charges": "+1/0", "above_valence_band_eV": 0.2, "below_conduction_band_eV": 1.01}, {"charges": "0/-1", "above_valence_band_eV": 0.6, "below_conduction_band_eV": 0.61}, {"charges": "-1/-2", "above_valence_band_eV": 0.9, "below_conduction_band_eV": 0.3}], "capture_of_a_carrier": {"check_of_the_relaxation_energy": {"method": "r²SCAN+rVV10 in VASP, on its own structures, corrected for each cell's size", "in_the_first_supercell_at_one_k_point_eV": 0.08, "in_114_atoms_with_four_k_points_eV": 0.09}, "charge_before": 0, "captures": "electron", "zero_phonon_line_eV": 0.61, "relaxation_energy_eV": 0.11, "mean_phonon_energy_meV": 18, "huang_rhys_factor": 6.0, "classical_barrier_to_nonradiative_capture_eV": 0.59, "emission_peak_if_radiative_eV": 0.5, "emission_width_at_300_K_eV": 0.18}}}, "DD-RSH-CAM": {"method": {"name": "DD-RSH-CAM supercell at one k-point, with the atoms relaxed from where r²SCAN+rVV10 left them after a search in PBEsol, and from its own state with a further hole, and corrected for its size, with r²SCAN+rVV10's changes of energy in a larger supercell of 114 atoms at four k-points", "program": "Our DFT code, after the semilocal runs in VASP 6.6.1, with our own scripts for the search, the relaxations and the size correction", "known_error": "As it's run here, 20 levels of single donors were 0.15 eV from measured ones on average, or 50% of their mean depth, and mostly too deep. The tests of the method as it's run here weren't blind: the calculation, and our rules for which values count, were refined after results on those cases had been seen, though nothing was fitted to them. With an earlier build of VASP, no larger supercell and the atoms held, a blind test missed our pass mark on 17 donors, whose depths were 0.19 eV from measured ones on average (79% of the mean depth)."}, "values": {"host_band_gap_eV": 1.14, "stable_charges": [1, 0, -1, -2], "transition_levels": [{"charges": "+1/0", "above_valence_band_eV": 0.21, "below_conduction_band_eV": 0.93}, {"charges": "0/-1", "above_valence_band_eV": 0.61, "below_conduction_band_eV": 0.53}, {"charges": "-1/-2", "above_valence_band_eV": 0.84, "below_conduction_band_eV": 0.3}], "capture_of_a_carrier": {"check_of_the_relaxation_energy": {"method": "r²SCAN+rVV10 in VASP, on its own structures, corrected for each cell's size", "in_the_first_supercell_at_one_k_point_eV": 0.05, "in_114_atoms_with_four_k_points_eV": 0.08}, "charge_before": -1, "captures": "hole", "zero_phonon_line_eV": 0.61, "relaxation_energy_eV": 0.08, "mean_phonon_energy_meV": null, "huang_rhys_factor": null, "classical_barrier_to_nonradiative_capture_eV": null, "emission_peak_if_radiative_eV": 0.53, "emission_width_at_300_K_eV": 0.15}}}}, "agreement": "The functionals r²SCAN+rVV10, HSE06 and DD-RSH-CAM agree that this defect can turn positive (a donor level) or negative (an acceptor level), and that it is stable at a charge of +1, 0, −1 and −2. A level counts here however deep it is, and needn't dope the crystal. Of the levels that can be compared, (−1/−2) differs most: r²SCAN+rVV10, HSE06 and DD-RSH-CAM put it 88%, 74% and 74% of the way up their gaps, and differ by 14% of the gap. These results aren't independent: the hybrids start from r²SCAN+rVV10's structures and spins, from each other's, or from their own with a further hole, and try no other charge, and r²SCAN+rVV10 takes HSE06's band edges.", "formation_energy_from_the_elements_in_mid_gap": {"about": "The guest comes from its element at 0 K, and any atom that it replaces returns to its own, so no compound limits their chemical potentials. The Fermi level is in the middle of HSE06's gap, and each method has its own lowest charge there. The elements have r²SCAN's structures and magnetic orders in each method, but for weak moments and moves worth under 0.05 eV, and any change that r²SCAN found in a larger supercell is added in each, unless the notes on HSE06 say otherwise. Unless it's noted otherwise, the r²SCAN and rev-vdW-DF2 values are VASP's, shifted by our DFT code's difference from it on single points in r²SCAN. The HSE06 value comes from the same code and supercells as its levels, with no dispersion forces. The rev-vdW-DF2 value comes from single points in VASP on r²SCAN's structures and spins, at each charge within 0.5 eV of the lowest in r²SCAN. HSE06's and rev-vdW-DF2's formation energies haven't been checked against measurements. The charge in mid-gap is 0 in r²SCAN+rVV10, −1 in HSE06, −1 in rev-vdW-DF2. HSE06's value rests on elemental Mo, and a hybrid is poorly suited to a metal with partly filled d bands.", "r²SCAN+rVV10": {"program": "VASP, shifted towards our DFT code", "charge": 0, "energy_eV": 3.13}, "HSE06": {"program": "our DFT code", "charge": -1, "energy_eV": 3.23, "by_charge_with_fermi_level_at_valence_band_top_eV": {"+1": 3.03, "0": 3.23, "−1": 3.83, "−2": 4.74}}, "rev-vdW-DF2": {"program": "VASP, shifted towards our DFT code", "charge": -1, "energy_eV": 2.79}, "agreement": {"on_the_sign": "they agree", "spread_eV": 0.44, "spread_as_percent_of_the_mean_size": 14}}, "explaining_quantities": {"about": "These are for the first supercell, and the charges that came out stable, except those whose energy is only an estimate. Each functional relaxes from the last one's structure, and stops once it's predicted to gain under 8 meV more (16 in r²SCAN, after its first step), so distances may be a few hundredths of an Å off its own minimum, or still the last one's. One k-point can split bonds that should be equal, by as much as 6% for a soft centre in a narrow gap, and so a splitting of that size doesn't show a real distortion. A guest's move off its site may be false too. Orbitals are Kohn–Sham ones at the supercell's one k-point, which misses the band edges, and count from that functional's own valence-band top with no correction for the cell's charge, so they aren't transition levels. The nearest atoms needn't all be bonded.", "host_band_edges_on_r²SCAN+rVV10's_structure_with_the_mean_potentials_aligned": {"r²SCAN+rVV10": {"valence_band_top_eV": 0.0, "conduction_band_bottom_eV": 0.86}, "HSE06": {"valence_band_top_eV": -0.25, "conduction_band_bottom_eV": 0.94}}, "host_static_permittivity_in_r²SCAN_principal_values": [8.9, 20.4, 20.4], "r²SCAN+rVV10": {"moments_and_shares": "within VASP's atomic spheres", "nearest_atoms_of_the_replaced_atom_Å": {"Te": [2.71, 2.71, 2.72, 2.72, 2.72, 2.72]}, "by_charge": {"+1": {"nearest_atoms_Å": {"Te": [2.7, 2.7, 2.71, 2.71, 3.1], "Mo": [2.8, 2.82]}, "guest_off_its_site_Å": 0.99, "largest_move_of_a_host_atom_Å": 0.48, "the_cell's_moment_μB": 2, "moment_on_the_guest_μB": 0.01, "highest_filled_orbital": {"eV": -0.1, "percent_on_the_guest": 0}, "lowest_empty_orbital": {"eV": 0.21, "percent_on_the_guest": 3}}, "0": {"nearest_atoms_Å": {"Te": [2.69, 2.69, 2.72, 2.72, 3.04], "Mo": [2.82, 2.83]}, "guest_off_its_site_Å": 0.96, "largest_move_of_a_host_atom_Å": 0.5, "the_cell's_moment_μB": 1, "moment_on_the_guest_μB": 0.0, "highest_filled_orbital": {"eV": 0.22, "percent_on_the_guest": 2}, "lowest_empty_orbital": {"eV": 0.49, "percent_on_the_guest": 1}}, "-1": {"nearest_atoms_Å": {"Te": [2.69, 2.69, 2.7, 2.7, 3.01], "Mo": [2.83, 2.84]}, "guest_off_its_site_Å": 0.94, "largest_move_of_a_host_atom_Å": 0.5, "the_cell's_moment_μB": 0, "highest_filled_orbital": {"eV": 0.4, "percent_on_the_guest": 1}, "lowest_empty_orbital": {"eV": 0.94, "percent_on_the_guest": 4}}, "-2": {"nearest_atoms_Å": {"Te": [2.71, 2.71, 2.72, 2.73, 3.2], "Mo": [2.86, 2.89]}, "guest_off_its_site_Å": 0.85, "largest_move_of_a_host_atom_Å": 0.25, "the_cell's_moment_μB": 1, "moment_on_the_guest_μB": 0.01, "highest_filled_orbital": {"eV": 0.73, "percent_on_the_guest": 4}, "lowest_empty_orbital": {"eV": 1.09, "percent_on_the_guest": 1}}}}, "HSE06": {"moments_and_shares": "Hirshfeld's and Voronoi's, in our DFT code", "nearest_atoms_of_the_replaced_atom_Å": {"Te": [2.7, 2.7, 2.71, 2.71, 2.71, 2.71]}, "by_charge": {"+1": {"nearest_atoms_Å": {"Te": [2.68, 2.68, 2.69, 2.69, 3.11], "Mo": [2.8, 2.81]}, "guest_off_its_site_Å": 1.01, "largest_move_of_a_host_atom_Å": 0.49, "the_cell's_moment_μB": 2, "moment_on_the_guest_μB": 0.03, "highest_filled_orbital": {"eV": -0.12, "percent_on_the_guest": 1}, "lowest_empty_orbital": {"eV": 0.48, "percent_on_the_guest": 4}}, "0": {"nearest_atoms_Å": {"Te": [2.68, 2.68, 2.7, 2.7, 3.03], "Mo": [2.81, 2.83]}, "guest_off_its_site_Å": 0.97, "largest_move_of_a_host_atom_Å": 0.51, "the_cell's_moment_μB": 1, "moment_on_the_guest_μB": 0.01, "highest_filled_orbital": {"eV": 0.21, "percent_on_the_guest": 4}, "lowest_empty_orbital": {"eV": 0.86, "percent_on_the_guest": 2}}, "-1": {"nearest_atoms_Å": {"Te": [2.68, 2.68, 2.69, 2.69, 2.99], "Mo": [2.82, 2.84]}, "guest_off_its_site_Å": 0.95, "largest_move_of_a_host_atom_Å": 0.53, "the_cell's_moment_μB": 0, "highest_filled_orbital": {"eV": 0.41, "percent_on_the_guest": 1}, "lowest_empty_orbital": {"eV": 1.33, "percent_on_the_guest": 4}}, "-2": {"nearest_atoms_Å": {"Te": [2.7, 2.7, 2.71, 2.71, 3.22], "Mo": [2.86, 2.89]}, "guest_off_its_site_Å": 0.85, "largest_move_of_a_host_atom_Å": 0.25, "the_cell's_moment_μB": 1, "moment_on_the_guest_μB": 0.03, "highest_filled_orbital": {"eV": 0.77, "percent_on_the_guest": 6}, "lowest_empty_orbital": {"eV": 1.46, "percent_on_the_guest": 1}}}}, "DD-RSH-CAM": {"moments_and_shares": "Hirshfeld's and Voronoi's, in our DFT code", "nearest_atoms_of_the_replaced_atom_Å": {"Te": [2.7, 2.7, 2.71, 2.71, 2.71, 2.71]}, "by_charge": {"+1": {"nearest_atoms_Å": {"Te": [2.69, 2.69, 2.69, 2.7, 3.11], "Mo": [2.8, 2.82]}, "guest_off_its_site_Å": 1.01, "largest_move_of_a_host_atom_Å": 0.49, "the_cell's_moment_μB": 2, "moment_on_the_guest_μB": 0.03, "highest_filled_orbital": {"eV": -0.07, "percent_on_the_guest": 2}, "lowest_empty_orbital": {"eV": 0.49, "percent_on_the_guest": 4}}, "0": {"nearest_atoms_Å": {"Te": [2.68, 2.69, 2.71, 2.71, 3.03], "Mo": [2.82, 2.83]}, "guest_off_its_site_Å": 0.98, "largest_move_of_a_host_atom_Å": 0.52, "the_cell's_moment_μB": 1, "moment_on_the_guest_μB": 0.01, "highest_filled_orbital": {"eV": 0.23, "percent_on_the_guest": 4}, "lowest_empty_orbital": {"eV": 0.79, "percent_on_the_guest": 2}}, "-1": {"nearest_atoms_Å": {"Te": [2.68, 2.68, 2.69, 2.69, 2.99], "Mo": [2.82, 2.84]}, "guest_off_its_site_Å": 0.95, "largest_move_of_a_host_atom_Å": 0.52, "the_cell's_moment_μB": 0, "highest_filled_orbital": {"eV": 0.41, "percent_on_the_guest": 1}, "lowest_empty_orbital": {"eV": 1.28, "percent_on_the_guest": 4}}, "-2": {"nearest_atoms_Å": {"Te": [2.71, 2.71, 2.72, 2.72, 3.22], "Mo": [2.86, 2.89]}, "guest_off_its_site_Å": 0.85, "largest_move_of_a_host_atom_Å": 0.25, "the_cell's_moment_μB": 1, "moment_on_the_guest_μB": 0.03, "highest_filled_orbital": {"eV": 0.71, "percent_on_the_guest": 5}, "lowest_empty_orbital": {"eV": 1.39, "percent_on_the_guest": 2}}}}}, "structure": {"host": {"relaxed_in": "r²SCAN+rVV10", "relaxed_by": "our DFT code", "cell": {"a": 3.542, "c": 14.181}, "sites": [["Mo", "2c", "1/3", "2/3", 0.25], ["Te", "4f", "1/3", "2/3", 0.6235]], "starting_structure": "a measured one from the Crystallography Open Database"}, "defect_in_r²SCAN+rVV10": {"supercell_vectors_Å": [[10.627, 0.0, 0.0], [5.313, 9.203, 0.0], [0.0, 0.0, 14.181]], "the_16_nearest_atoms_from_the_guest_by_charge_Å": {"+1": [["Te", 1.09, -1.69, -1.8], ["Te", -0.92, 1.79, -1.8], ["Te", -0.95, 1.66, 1.91], ["Te", 0.97, -1.65, 1.91], ["Mo", 0.93, 2.64, 0.1], ["Mo", 2.77, -0.52, 0.1], ["Te", -2.46, -1.43, -1.23], ["Te", 2.7, 1.56, -1.69], ["Te", 2.69, 1.55, 1.91], ["Te", -2.74, -1.59, 1.96], ["Mo", -2.67, 2.7, 0.1], ["Mo", 1.0, -3.67, 0.1], ["Mo", -4.53, -0.49, 0.19], ["Mo", -2.68, -3.69, 0.19], ["Te", -4.39, 1.53, -1.66], ["Te", -0.87, -4.58, -1.66]], "0": [["Te", -0.89, 1.8, -1.79], ["Te", 1.12, -1.67, -1.8], ["Te", -0.92, 1.67, 1.94], ["Te", 0.99, -1.63, 1.94], ["Mo", 0.93, 2.66, 0.12], ["Mo", 2.78, -0.53, 0.12], ["Te", -2.42, -1.4, -1.19], ["Te", 2.71, 1.57, -1.66], ["Te", 2.69, 1.56, 1.92], ["Te", -2.72, -1.58, 2.02], ["Mo", -2.62, 2.7, 0.13], ["Mo", 1.02, -3.63, 0.12], ["Mo", -2.64, -3.66, 0.23], ["Mo", -4.49, -0.48, 0.22], ["Te", -4.36, 1.55, -1.62], ["Te", -0.84, -4.57, -1.62]], "-1": [["Te", 1.12, -1.66, -1.8], ["Te", -0.88, 1.81, -1.79], ["Te", -0.91, 1.66, 1.93], ["Te", 0.99, -1.62, 1.93], ["Mo", 0.93, 2.66, 0.12], ["Mo", 2.79, -0.53, 0.12], ["Te", -2.39, -1.39, -1.17], ["Te", 2.72, 1.57, -1.65], ["Te", 2.7, 1.56, 1.92], ["Mo", -2.6, 2.7, 0.12], ["Mo", 1.03, -3.61, 0.12], ["Te", -2.77, -1.6, 2.16], ["Mo", -2.63, -3.63, 0.23], ["Mo", -4.46, -0.48, 0.23], ["Te", -4.35, 1.55, -1.61], ["Te", -0.83, -4.55, -1.61]], "-2": [["Te", -0.8, 1.81, -1.85], ["Te", 1.17, -1.6, -1.85], ["Te", -0.81, 1.73, 1.94], ["Te", 1.1, -1.58, 1.93], ["Mo", 0.99, 2.69, 0.07], ["Mo", 2.85, -0.5, 0.07], ["Te", -2.45, -1.43, -1.49], ["Te", -2.63, -1.53, 2.0], ["Te", 2.8, 1.61, -1.7], ["Te", 2.78, 1.6, 1.85], ["Mo", -2.52, 2.74, 0.07], ["Mo", 1.11, -3.57, 0.08], ["Mo", -4.37, -0.46, 0.12], ["Mo", -2.57, -3.57, 0.13], ["Te", -4.26, 1.59, -1.68], ["Te", -0.74, -4.52, -1.68]]}}}, "notes": {"on all the methods": ["Charges from +1 to −3 were calculated, in a supercell of 54 atoms whose images lie 10.6 Å apart. There, at one mean-value k-point, away from Γ, VASP relaxed 89 defect structures with PBEsol, and then, with r²SCAN+rVV10, the best at each charge that the defect held. A relaxation stops, often at its first step in the second functional, once it is predicted to gain under 4 meV more in the first or 8 meV in the second (16 after its first step), and that gain is counted. One that runs out of steps may have up to 50 meV left. The size correction (after Kumagai and Oba) uses a static permittivity of 9 to 20 by axis. That correction takes the crystal as uniform, and served for the search's comparisons of sites, structures and spins in PBEsol and r²SCAN+rVV10, and for relaxation energies. For the formation energies and levels it was then replaced, in each functional and supercell, by a like correction for a Gaussian charge in a stack of dielectric slabs, one for each layer, with 0.5 Å of vacuum between them and the same overall permittivities. That includes a dipole across the nearest gap between layers, whose size was matched to the far atoms' potentials. None of the tests against measurements used the slabs. Of the structures in PBEsol, 60 began from random distortions, at charges of +1, 0, −1, −2 and −3. Where PBEsol left other forms near the best there, the lowest few were relaxed in r²SCAN+rVV10 too. Last, two in PBEsol began from the best structure of a nearby charge. That stage found no clearly lower state that is counted. Since the first supercell's size can decide between close structures, one more of them, at a charge of −2, was relaxed in r²SCAN+rVV10 in a larger one too. No clearly lower state came of that.", "Only the nearest neighbours are listed, so longer bonds may be left out.", "Every value leaves out spin–orbit coupling, which in r²SCAN+rVV10 hardly changes the host's gap.", "The host was relaxed with its symmetry kept. On a coarser k-mesh that both codes took, VASP's gap with the supercell's PAW files differs from our DFT code's in HSE06 by −0.004 eV (−0.3%), and in DD-RSH-CAM by +0.008 eV (+0.7%).", "DD-RSH-CAM's share of exact exchange comes from the electronic permittivity in r²SCAN, and wasn't made self-consistent. Fitted to the screening in the random-phase approximation on r²SCAN's bands, its inverse range is 1.32 Å⁻¹.", "The search can still miss a lower structure. In 91 settled defects of a random sample, twelve further random starting structures at each charge that they held lowered the least energy at some Fermi level by over 0.1 eV in 11, in r²SCAN's first supercell. The median of those falls was 0.4 eV (17% of the gap), and the largest 1.9 eV. Counting unstable charges too, 27 of 424 states fell by over 0.1 eV. This record's values include no such further random structures.", "To scale any error here, 0.1 eV is 8.4% of this crystal's gap in HSE06. The tests and other runs of ours that the methods' notes cite mostly used earlier builds of the programs."], "on r²SCAN+rVV10": ["Aligned by the mean electrostatic potential, HSE06's valence-band top lies 0.25 eV below r²SCAN+rVV10's, and its conduction-band bottom 0.08 eV above r²SCAN+rVV10's, whose gap is 0.86 eV with the supercell's settings. Unless it is said below, a deep level stays put while those edges move, so its depth changes by that edge's shift.", "With r²SCAN+rVV10, VASP also relaxed the states that are stable or nearly so in a larger supercell, of 114 atoms whose images lie 15.4 Å apart, and corrected them likewise. That changed their energies by +0.16 eV at +1, +0.04 eV at 0, −0.01 eV at −1, −0.15 eV at −2 and −0.31 eV at −3. In that cell they and the perfect crystal were last relaxed with four k-points in place of one, which by itself changed their energies by up to 0.02 eV. The results include those changes, while the structures and the relaxation that follows a capture are the first cell's. Any other charge takes the change of the nearest one that was repeated. Counting from the valence-band top, the first cell alone gave (+1/0) at 0.43 eV; (0/−1) at 0.70 eV; (−1/−2) at 1.18 eV. A still larger cell might move (+1/0) and (−1/−2) by up to as much again, either way.", "At a charge of +1, with two unpaired electrons and 57% of the atoms' spin on two Mo and one Te, it has 5 Te at 2.70 to 3.10 Å and 2 Mo at 2.81 Å, where Mo had 6 Te at 2.72 Å (of which 1 Te is now 3.72 Å away), and lies 1.0 Å off the site. At a charge of 0, with one unpaired electron and 61% of the atoms' spin on three Mo and one Te, it has 5 Te at 2.69 to 3.04 Å and 2 Mo at 2.83 Å, where Mo had 6 Te at 2.72 Å (of which 1 Te is now 3.74 Å away), and lies 1.0 Å off the site. At a charge of −1, it has 5 Te at 2.69 to 3.01 Å and 2 Mo at 2.83 Å, where Mo had 6 Te at 2.72 Å (of which 1 Te is now 3.86 Å away), and lies 0.9 Å off the site. At a charge of −2, with one unpaired electron and 58% of the atoms' spin on two Mo, it has 5 Te at 2.71 to 3.20 Å and 2 Mo at 2.86 to 2.89 Å, where Mo had 6 Te at 2.72 Å (of which 1 Te is now 3.64 Å away), and lies 0.8 Å off the site.", "At a charge of −1 the defect can capture a hole from the valence-band top, which frees 0.65 eV. The atoms then move, by 2.1 amu^½ Å in mass-weighted distance, and give 0.05 eV to phonons, so the emission peaks at 0.60 eV. They relax too little within the cell for the phonons' energy to be told from noise, but by a classical estimate the band is 0.12 eV wide at half its height at 300 K. As it came, that energy is 18 meV, for a Huang–Rhys factor of 2.9, which is only for information. The two states' parabolas cross 1.7 eV up, which is the classical barrier to capture without light. Any error in HSE06's gap passes into these energies. With so little relaxation the barrier can't be told from noise either. In our tests of an earlier version of this method in GaN, emission peaks were 0.15 to 0.9 eV too low, or 4 to 26% of its gap.", "Each layer's mean position in its plane was held, since in a supercell one defect can make whole layers slide, as it couldn't in a large crystal. That near the conduction-band bottom, and at so high a charge, (−1/−2) may not lie in the gap at all, given the error of the correction for the cell's size.", "The chemical potentials rest on energies at 0 K in r²SCAN+rVV10, by our DFT code, of the elements, the host and any competing phases, each relaxed within its symmetry and searched for lower magnetic states in small cells. Those phases were picked from lists of known and predicted crystals by earlier calculations and learned potentials' estimates, so one may have been missed. Unmeasured cells that seem to be only the host with a little of the guest weren't counted."], "on HSE06": ["Our DFT code then relaxed the perfect cell and eight of the defect's structures in HSE06, on the same lattice but without dispersion forces. The perfect cell's atoms moved by up to 0.02 Å, which gained 0.13 eV, and the defect's structures were given the same moves beforehand. The valence-band top and the gap of 1.21 eV are HSE06's by our DFT code for the crystal's own cell, whose atoms were relaxed likewise, but on a k-mesh and with its symmetry kept. That widened the gap by 0.02 eV.", "At each structure's end our DFT code searched for a lower electronic state, with the net spin free. The atoms were held in that search, so it can miss a state that is lower only once they have moved. At a charge of −3 it found a state 0.09 eV lower, with a net moment of 0.0 μB, which isn't counted, since the host's atoms take moments in it.", "With r²SCAN+rVV10, VASP also relaxed the states that are stable or nearly so in a larger supercell, of 114 atoms whose images lie 15.4 Å apart, and corrected them likewise. That changed their energies by +0.16 eV at +1, +0.04 eV at 0, −0.01 eV at −1, −0.15 eV at −2 and −0.31 eV at −3. In that cell they and the perfect crystal were last relaxed with four k-points in place of one, which by itself changed their energies by up to 0.02 eV. HSE06 wasn't run in that cell, and its energies at those charges are given the same changes. A still larger cell might move a level by up to as much again, either way. Any other charge takes the change of the nearest one that was repeated.", "As the Fermi level rises through the gap, the defect's charge goes from +1 to 0, then −1, then −2. (+1/0) lies 0.20 eV above the valence-band top and 1.01 eV below the conduction-band bottom. (0/−1) lies 0.60 eV above the valence-band top and 0.61 eV below the conduction-band bottom. (−1/−2) lies 0.90 eV above the valence-band top and 0.30 eV below the conduction-band bottom.", "Counting from the valence-band top, the study from r²SCAN+rVV10's energies, in HSE06's gap of 1.19 eV on r²SCAN's structure, has (+1/0) at 0.31 eV; (0/−1) at 0.65 eV; (−1/−2) at 1.05 eV.", "At a charge of +1, with two unpaired electrons and 54% of the atoms' spin on two Mo and one Te, it has 5 Te at 2.68 to 3.11 Å and 2 Mo at 2.81 Å, where Mo had 6 Te at 2.71 Å (of which 1 Te is now 3.73 Å away), and lies 1.0 Å off the site. At a charge of 0, with one unpaired electron and 76% of the atoms' spin on four Mo and two Te, it has 5 Te at 2.68 to 3.03 Å and 2 Mo at 2.82 Å, where Mo had 6 Te at 2.71 Å (of which 1 Te is now 3.75 Å away), and lies 1.0 Å off the site. At a charge of −1, it has 5 Te at 2.68 to 2.99 Å and 2 Mo at 2.83 Å, where Mo had 6 Te at 2.71 Å (of which 1 Te is now 3.88 Å away), and lies 0.9 Å off the site. At a charge of −2, with one unpaired electron and 76% of the atoms' spin on four Mo, it has 5 Te at 2.70 to 3.22 Å and 2 Mo at 2.87 Å, where Mo had 6 Te at 2.71 Å (of which 1 Te is now 3.63 Å away), and lies 0.9 Å off the site.", "The defect's own relaxation in HSE06 gained 0.01 eV at +1, 0.01 eV at 0, 0.01 eV at −1, 0.03 eV at −2 and 0.01 eV at −3.", "At a charge of 0 the defect can capture an electron from the conduction-band bottom, which frees 0.61 eV. The atoms then move, by 2.3 amu^½ Å in mass-weighted distance, and give 0.11 eV to phonons, so the emission peaks at 0.50 eV. By the forces that set off that motion, the phonons' mean energy is 18 meV, and so the Huang–Rhys factor is 6.0. That makes the band 0.10 eV wide at half its height in the cold, and 0.18 eV at 300 K. The two states' parabolas cross 0.59 eV up, which is the classical barrier to capture without light. Any error in HSE06's gap passes into these energies. Stiff modes rule the phonons' mean energy, so the Huang–Rhys factor is a lower bound. This hybrid's light, as it's calculated here, wasn't checked against measurement.", "Each layer's mean position in its plane was held, since in a supercell one defect can make whole layers slide, as it couldn't in a large crystal.", "The search can miss holes that are trapped on separate anions, and the hybrid was given a further start for them only where its notes say so, on one choice of atoms. So a state with several holes may lie lower than any here, by some tenths of an eV or more, which would move or add levels on the valence band's side."], "on DD-RSH-CAM": ["Our DFT code then relaxed the perfect cell and nine of the defect's structures in DD-RSH-CAM, on the same lattice but without dispersion forces. The perfect cell's atoms moved by up to 0.02 Å, which gained 0.09 eV, and the defect's structures were given the same moves beforehand. The valence-band top and the gap of 1.14 eV are DD-RSH-CAM's by our DFT code for the crystal's own cell, whose atoms were relaxed likewise, but on a k-mesh and with its symmetry kept. That widened the gap by 0.01 eV. DD-RSH-CAM's share of exact exchange falls from 100% at short range to 6% at long range, which is the inverse of the crystal's electronic permittivity, and is half way between at 0.4 Å. Where a band edge is made of d levels whose shell isn't full, DD-RSH-CAM's gap can be far too wide: by 1 to 3 eV in the monoxides from MnO to NiO (Liu et al., 2020, J. Phys.: Condens. Matter 32, 015502). In our tests it is 0.7 eV too wide in TiO₂, whose shell is empty, and in LiCoO₂, whose cobalt has no moment, it is 6.5 eV where HSE06 gives 4.2.", "At each structure's end our DFT code searched for a lower electronic state, with the net spin free. The atoms were held in that search, so it can miss a state that is lower only once they have moved. At a charge of −3 it found a state 0.13 eV lower, with a net moment of 0.0 μB, which isn't counted, since the host's atoms take moments in it.", "At a charge of +1 the defect was also relaxed from this hybrid's state at a charge of 0, with a further hole put on another Te nearby, which gave no clearly lower state with that hole trapped.", "With r²SCAN+rVV10, VASP also relaxed the states that are stable or nearly so in a larger supercell, of 114 atoms whose images lie 15.4 Å apart, and corrected them likewise. That changed their energies by +0.16 eV at +1, +0.04 eV at 0, −0.01 eV at −1, −0.15 eV at −2 and −0.31 eV at −3. In that cell they and the perfect crystal were last relaxed with four k-points in place of one, which by itself changed their energies by up to 0.02 eV. DD-RSH-CAM wasn't run in that cell, and its energies at those charges are given the same changes. A still larger cell might move a level by up to as much again, either way. Any other charge takes the change of the nearest one that was repeated.", "As the Fermi level rises through the gap, the defect's charge goes from +1 to 0, then −1, then −2. (+1/0) lies 0.21 eV above the valence-band top and 0.93 eV below the conduction-band bottom. (0/−1) lies 0.61 eV above the valence-band top and 0.53 eV below the conduction-band bottom. (−1/−2) lies 0.84 eV above the valence-band top and 0.30 eV below the conduction-band bottom.", "Counting from the valence-band top, the study from r²SCAN+rVV10's energies, in HSE06's gap of 1.2 eV, has (+1/0) at 0.31 eV; (0/−1) at 0.65 eV; (−1/−2) at 1.05 eV. That puts (+1/0) 0.88 eV, (0/−1) 0.54 eV and (−1/−2) 0.14 eV below HSE06's conduction-band bottom.", "At a charge of +1, with two unpaired electrons and 49% of the atoms' spin on two Mo and one Te, it has 5 Te at 2.69 to 3.11 Å and 2 Mo at 2.81 Å, where Mo had 6 Te at 2.71 Å (of which 1 Te is now 3.74 Å away), and lies 1.0 Å off the site. At a charge of 0, with one unpaired electron and 72% of the atoms' spin on four Mo and one Te, it has 5 Te at 2.68 to 3.03 Å and 2 Mo at 2.82 Å, where Mo had 6 Te at 2.71 Å (of which 1 Te is now 3.77 Å away), and lies 1.0 Å off the site. At a charge of −1, it has 5 Te at 2.68 to 2.99 Å and 2 Mo at 2.83 Å, where Mo had 6 Te at 2.71 Å (of which 1 Te is now 3.88 Å away), and lies 1.0 Å off the site. At a charge of −2, with one unpaired electron and 77% of the atoms' spin on four Mo, it has 5 Te at 2.71 to 3.22 Å and 2 Mo at 2.88 Å, where Mo had 6 Te at 2.71 Å (of which 1 Te is now 3.62 Å away), and lies 0.8 Å off the site.", "The defect's own relaxation in DD-RSH-CAM gained 0.01 eV at +1, 0.02 eV at 0, 0.01 eV at −1, 0.03 eV at −2 and 0.01 eV at −3.", "At a charge of −1 the defect can capture a hole from the valence-band top, which frees 0.61 eV. The atoms then move, by 2.1 amu^½ Å in mass-weighted distance, and give 0.08 eV to phonons, so the emission peaks at 0.53 eV. They relax too little within the cell for the phonons' energy to be told from noise, but by a classical estimate the band is 0.15 eV wide at half its height at 300 K. As it came, that energy is 18 meV, for a Huang–Rhys factor of 4.4, which is only for information. The two states' parabolas cross 0.87 eV up, which is the classical barrier to capture without light. Any error in DD-RSH-CAM's gap passes into these energies. With so little relaxation the barrier can't be told from noise either. This hybrid's light, as it's calculated here, wasn't checked against measurement.", "Each layer's mean position in its plane was held, since in a supercell one defect can make whole layers slide, as it couldn't in a large crystal. That near the conduction-band bottom, and at so high a charge, (−1/−2) may not lie in the gap at all, given the error of the correction for the cell's size.", "The charge −1 is stable by only 0.11 eV, which is within this method's error, so it may not be stable at all.", "The search can miss holes that are trapped on separate anions, and the hybrid was given a further start for them only where its notes say so, on one choice of atoms. So a state with several holes may lie lower than any here, by some tenths of an eV or more, which would move or add levels on the valence band's side.", "A further hole began with its spin parallel to the others. "]}, "run_times": ["HSE06 single point, with a search for lower states, in our DFT code (54 atoms): 388 s on 8 vCPUs (AMD EPYC).", "HSE06 relaxation, with a search for lower states, in our DFT code, 9 runs (54 atoms): 198 to 5,064 s each on 8 vCPUs (AMD EPYC, Intel Xeon).", "HSE06 band edges of the host in our DFT code (6 atoms): 5 s on 16 vCPUs (AMD EPYC).", "HSE06 relaxation of the host's own cell in our DFT code (6 atoms): 12 s on 8 vCPUs (AMD EPYC).", "HSE06 band edges of the host in our DFT code (6 atoms): 23 s on 8 vCPUs (Intel Xeon).", "DD-RSH-CAM single point, with a search for lower states, in our DFT code, 2 runs (54 atoms): 519 to 1,408 s each on 8 vCPUs (AMD EPYC, Intel Xeon).", "DD-RSH-CAM relaxation, with a search for lower states, in our DFT code, 10 runs (54 atoms): 305 to 6,275 s each on 8 vCPUs (AMD EPYC, Intel Xeon).", "DD-RSH-CAM band edges of the host in our DFT code (6 atoms): 8 s on 16 vCPUs (AMD EPYC).", "DD-RSH-CAM relaxation of the host's own cell in our DFT code (6 atoms): 12 s on 8 vCPUs (AMD EPYC).", "DD-RSH-CAM band edges of the host in our DFT code (6 atoms): 22 s on 8 vCPUs (Intel Xeon).", "HSE06 single point, with a search for lower states, in our DFT code (54 atoms): 12 s on one H100.", "HSE06 single point of a reference in our DFT code, 2 runs (1 to 2 atoms): 11 to 28 s each on 8 vCPUs (AMD EPYC).", "r²SCAN+rVV10 single point, with a search for lower states, in our DFT code, 5 runs (54 atoms): 186 to 577 s each on 8 vCPUs (AMD EPYC, Intel Xeon).", "r²SCAN+rVV10 single point of a reference in our DFT code, 2 runs (1 to 2 atoms): 4 to 7 s each on 8 vCPUs (AMD EPYC, Intel Xeon).", "G₀W₀ of the host in our DFT code (6 atoms): 19 s on 16 vCPUs (AMD EPYC).", "G₀W₀ of a doped supercell in our DFT code (54 atoms): 387 s on 16 vCPUs (Intel Xeon)."]}